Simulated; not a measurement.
{"material": "amorphous SiO₂/largely crystalline HfO₂ with an oxide layer of 50% Nd and 50% P", "family": "dipole layers between amorphous silica and largely crystalline hafnia", "design": {"dopant": "Nd", "codopant": "P", "share": 50}, "added_cations_1e14_per_cm2": {"Nd": 3.63, "P": 3.63}, "method": "Learned potentials made this structure. NEP89 quenched the two films, and PET-MAD relaxed them, and then, with every mass set to 25 u, melted the middle of the stack at 5000 K, held it at 3200 K for 4.5 ps, cooled it to 1400 K in 9 ps and then to 100 K, and relaxed it. r²SCAN in our DFT code at 500 eV (PAW, Γ point, dipole correction) then relaxed it for up to 12 steps, towards 0.12 eV/Å. Atoms tagged 0 stayed where the potentials put them, and those tagged 2 moved as one body. The undoped stacks' and crystalline oxides' values were calculated beforehand in our DFT code, with the same PAW files. A threshold shift is the vacuum step of a blank, which is the same stack with a layer of HfO₂, less this stack's. The learned potential is poor for open 4f shells, so it melted La in place of Nd, and only the DFT relaxation tells the two apart. There Nd is trivalent, with its 4f electrons held in the core, so their levels are left out of the gap. In trials with P alone, no chain of bonds joined the silica to the hafnia in 3 of 16 cells. The shift of such a cell is that of two separate faces with the oxide between them, and not of a bonded gate stack.", "check_against_measurements": "This method missed its check: for six elements, differences between mean shifts were 0.32 V off, where 0.25 was allowed and predicting no change gives 0.44. That supports a large change's direction, and not its size. The other quantities are unchecked. No measured shift was compared for Nd. No measured shift was compared for P.", "limits": "There is no silicon channel, gate metal or fixed charge, and the layer was put at the interface by hand. The potentials have no explicit long-range electrostatics. PET-MAD's energies favour large dipoles more than r²SCAN's do, so it probably exaggerates differences between layers. The slab's free faces can set its gap. The melt's height is fixed by an assumed volume for each oxide, which the added thickness mostly repeats.", "note": "This is one small glass. Its step scatters from glass to glass by 0.6 to 1.2 V, depending on the layer, so only the mean of many is a prediction. A state's shares are as our DFT code divides it among the atoms, and another division would give other shares.", "caution": "Some of these results are doubtful; see the notes after them.", "zero_of_the_shifts": "The blank only adds HfO₂ to HfO₂, which should shift nothing, yet its vacuum step lies 0.26 ± 0.05 V from that of the stack with no layer, for an unknown cause. So the zero of these shifts is unsure by about that much, and those from the blank were mostly more negative than the measured ones.", "threshold_shift_of_all_cells_V": {"mean": -0.519, "standard_error": 0.081, "cells": 128, "mean_from_the_stack_with_no_layer": -0.254}, "r2SCAN": {"vacuum_step_hafnia_less_silica_eV": -1.941, "slab_gap_eV": 3.792, "highest_filled_state_shares": {"Si": 0.04, "O": 0.95, "Hf": 0.0, "P": 0.0, "Nd": 0.01}, "lowest_empty_state_shares": {"Si": 0.0, "O": 0.41, "Hf": 0.59, "P": 0.0, "Nd": 0.0}, "threshold_shift_V": -0.081, "largest_force_left_eV_per_angstrom": 0.081, "dopants": {"Nd": {"effective_coordination_number": 5.08, "oxygen_bond_angstrom": 2.365, "share_of_its_oxygens_on_Si": 0.53, "share_of_its_oxygens_on_Hf": 0.42}, "P": {"effective_coordination_number": 3.96, "oxygen_bond_angstrom": 1.536, "share_of_its_oxygens_on_Si": 0.12, "share_of_its_oxygens_on_Hf": 0.75}}, "Si_O_Si_bridges": 43, "oxygens_on_one_Si": 10, "O_O_bonds": 0}, "structure_from_the_learned_potentials": {"cell_angstrom": [10.5, 10.5, 30.0], "elements": "Si O Si O Si O Si Si O O O Si O Si O O O Si O O O O Si O Si O O O O Si O O O O O O Si Si Si Si Si O O O O O Si O O O O O O O O O Si O O O Si Si O O O Si O Si O O Si Si O O Hf Hf O O Hf O Hf O O O O Hf Hf O Hf O Hf O O Hf O O O O O Hf O Hf O O O O Hf O O O O Hf O O Hf O O Hf Hf O O Hf O Hf Hf O Hf O O O Hf O O O Hf O O O O O O Hf Hf O P O O O O Nd Nd O P P O O O P Nd O O O O O O O Nd O", "tags": "010100001111110111111101100110010010111010000111100000100001010011010010121221122121122112221112211121211111221211112211122212121221221222121222111111111111111111111111", "positions_angstrom": [[3.743, 9.258, 7.309], [5.762, 1.449, 10.67], [0.996, 9.025, 6.467], [0.421, 4.707, 9.949], [5.669, 6.847, 7.475], [3.729, 0.395, 7.522], [1.188, 6.043, 6.148], [9.689, 3.949, 5.916], [7.283, 10.193, 11.768], [3.419, 10.293, 12.671], [0.394, 9.764, 14.469], [8.71, 0.905, 9.276], [2.686, 5.526, 11.313], [3.304, 4.312, 12.224], [6.398, 7.084, 8.9], [3.872, 1.577, 14.572], [2.132, 3.323, 12.664], [7.125, 1.296, 11.515], [8.535, 1.757, 10.685], [8.901, 9.869, 9.726], [4.23, 4.782, 13.471], [1.477, 1.437, 15.571], [3.985, 4.706, 6.269], [2.886, 9.739, 15.231], [2.952, 2.107, 15.793], [5.349, 4.508, 5.343], [6.988, 3.467, 7.177], [9.673, 9.368, 12.233], [3.126, 1.441, 10.574], [10.188, 5.199, 8.582], [9.614, 4.097, 7.544], [1.007, 0.825, 12.312], [8.946, 6.193, 8.867], [3.477, 3.138, 6.508], [0.217, 5.632, 12.262], [4.702, 2.614, 8.589], [3.992, 10.457, 14.21], [8.464, 9.235, 11.166], [4.478, 2.294, 10.208], [4.295, 1.884, 7.205], [10.293, 0.044, 13.171], [2.595, 9.152, 6.16], [4.532, 5.652, 7.52], [8.241, 4.316, 5.211], [0.747, 9.041, 8.078], [4.426, 3.621, 11.169], [1.126, 5.875, 10.98], [8.016, 7.729, 10.89], [1.177, 7.279, 10.125], [8.18, 1.117, 6.173], [0.695, 7.567, 5.801], [9.844, 1.242, 8.182], [0.072, 10.287, 5.979], [0.232, 5.026, 5.33], [1.796, 9.721, 10.529], [2.716, 5.594, 5.744], [6.854, 4.629, 6.026], [5.634, 1.477, 6.392], [7.288, 1.22, 8.584], [5.511, 10.072, 14.49], [9.772, 1.103, 6.531], [1.398, 10.291, 15.603], [5.046, 8.304, 6.972], [3.22, 8.6, 8.702], [7.253, 5.268, 10.711], [7.646, 6.527, 9.822], [6.85, 6.189, 6.535], [1.712, 8.613, 9.358], [0.929, 5.877, 7.759], [10.278, 2.436, 5.732], [2.39, 0.335, 11.528], [7.044, 1.832, 7.088], [6.921, 8.595, 20.625], [3.037, 3.074, 22.776], [5.361, 8.75, 19.325], [1.788, 6.565, 24.363], [5.891, 4.82, 24.786], [4.466, 2.616, 18.982], [2.824, 10.414, 20.705], [0.641, 4.816, 24.789], [1.788, 3.068, 24.362], [1.763, 1.712, 20.615], [8.286, 3.067, 22.777], [6.378, 8.843, 17.726], [6.037, 3.257, 15.05], [9.7, 8.316, 23.258], [7.038, 3.068, 24.363], [1.539, 7.149, 20.462], [3.36, 3.089, 20.659], [0.644, 8.316, 24.783], [4.45, 8.32, 23.258], [5.565, 10.069, 22.973], [4.342, 4.791, 21.214], [7.727, 2.638, 20.781], [3.482, 7.95, 18.425], [0.643, 1.318, 24.785], [8.285, 6.571, 22.776], [9.467, 1.434, 21.148], [8.199, 6.493, 19.182], [3.315, 6.441, 20.488], [3.084, 4.821, 24.735], [7.061, 6.44, 20.784], [0.314, 6.564, 22.973], [4.211, 1.288, 21.253], [6.971, 4.459, 20.206], [9.722, 4.831, 21.122], [8.44, 10.027, 20.622], [9.505, 8.247, 21.119], [0.316, 3.068, 22.972], [3.034, 10.067, 22.775], [10.47, 7.915, 18.379], [9.701, 4.816, 23.259], [1.861, 4.411, 20.49], [1.377, 9.753, 19.455], [5.006, 4.775, 15.538], [8.729, 4.316, 14.155], [8.335, 1.321, 24.734], [1.787, 10.066, 24.36], [1.379, 4.601, 17.276], [0.79, 9.852, 17.049], [3.925, 8.533, 21.026], [9.701, 1.318, 23.259], [5.892, 1.318, 24.788], [7.036, 6.569, 24.361], [0.319, 3.171, 19.991], [3.085, 8.318, 24.733], [10.267, 6.594, 20.039], [3.085, 1.32, 24.728], [5.356, 6.749, 19.829], [8.332, 4.819, 24.731], [4.45, 4.819, 23.259], [8.833, 2.98, 19.178], [8.336, 8.319, 24.735], [8.285, 10.07, 22.777], [8.03, 4.638, 18.219], [5.564, 3.068, 22.974], [3.035, 6.568, 22.776], [5.893, 8.321, 24.785], [1.253, 2.928, 18.257], [0.312, 10.067, 22.973], [6.975, 0.89, 20.401], [4.453, 1.318, 23.257], [7.039, 10.068, 24.364], [5.564, 6.57, 22.971], [4.648, 1.349, 18.142], [3.452, 1.311, 17.145], [4.406, 6.681, 16.469], [6.997, 2.228, 12.794], [4.283, 0.077, 19.046], [10.438, 3.349, 12.618], [6.932, 7.305, 16.275], [9.33, 1.218, 13.671], [0.279, 9.389, 18.452], [9.183, 4.422, 15.605], [8.813, 5.741, 16.343], [6.351, 5.047, 17.224], [6.235, 6.024, 14.58], [3.251, 6.781, 17.465], [6.585, 4.578, 12.719], [8.568, 3.339, 16.517], [0.235, 4.294, 15.606], [5.956, 1.261, 17.438], [1.93, 6.634, 16.72], [3.153, 5.525, 18.44], [9.487, 10.136, 18.839], [10.366, 5.077, 18.552], [7.05, 1.334, 15.065], [3.055, 3.71, 16.055]]}, "structure_after_r2SCAN": {"cell_angstrom": [10.5, 10.5, 30.0], "elements": "Si O Si O Si O Si Si O O O Si O Si O O O Si O O O O Si O Si O O O O Si O O O O O O Si Si Si Si Si O O O O O Si O O O O O O O O O Si O O O Si Si O O O Si O Si O O Si Si O O Hf Hf O O Hf O Hf O O O O Hf Hf O Hf O Hf O O Hf O O O O O Hf O Hf O O O O Hf O O O O Hf O O Hf O O Hf Hf O O Hf O Hf Hf O Hf O O O Hf O O O Hf O O O O O O Hf Hf O P O O O O Nd Nd O P P O O O P Nd O O O O O O O Nd O", "tags": "010100001111110111111101100110010010111010000111100000100001010011010010121221122121122112221112211121211111221211112211122212121221221222121222111111111111111111111111", "positions_angstrom": [[3.743, 9.258, 7.309], [5.689, 1.419, 10.653], [0.996, 9.025, 6.467], [0.391, 4.704, 9.964], [5.669, 6.847, 7.475], [3.729, 0.395, 7.522], [1.188, 6.043, 6.148], [9.689, 3.949, 5.916], [7.231, 10.193, 11.703], [3.421, 10.475, 12.526], [0.524, 9.949, 14.275], [8.707, 0.895, 9.264], [2.69, 5.576, 11.13], [3.246, 4.384, 12.095], [6.398, 7.084, 8.9], [3.913, 1.906, 14.218], [2.063, 3.421, 12.534], [7.072, 1.294, 11.469], [8.514, 1.75, 10.67], [8.894, 9.856, 9.695], [4.16, 4.944, 13.295], [1.519, 1.751, 15.211], [3.985, 4.706, 6.269], [3.023, 10.082, 15.086], [2.968, 2.475, 15.399], [5.349, 4.508, 5.343], [6.988, 3.467, 7.177], [9.62, 9.448, 12.219], [3.031, 1.541, 10.428], [10.188, 5.199, 8.582], [9.614, 4.097, 7.544], [0.919, 0.977, 12.11], [8.946, 6.193, 8.867], [3.477, 3.138, 6.508], [0.247, 5.734, 12.232], [4.702, 2.614, 8.589], [4.086, 10.769, 14.003], [8.434, 9.243, 11.133], [4.445, 2.311, 10.176], [4.295, 1.884, 7.205], [10.273, 0.192, 13.044], [2.595, 9.152, 6.16], [4.532, 5.652, 7.52], [8.241, 4.316, 5.211], [0.747, 9.041, 8.078], [4.419, 3.644, 11.127], [1.12, 5.94, 10.933], [8.011, 7.725, 10.886], [1.122, 7.325, 10.081], [8.18, 1.117, 6.173], [0.695, 7.567, 5.801], [9.844, 1.242, 8.182], [0.072, 10.287, 5.979], [0.232, 5.026, 5.33], [1.782, 9.754, 10.499], [2.716, 5.594, 5.744], [6.854, 4.629, 6.026], [5.634, 1.477, 6.392], [7.288, 1.22, 8.584], [5.615, 10.43, 14.297], [9.772, 1.103, 6.531], [1.513, 10.611, 15.348], [5.046, 8.304, 6.972], [3.22, 8.6, 8.702], [7.298, 5.222, 10.643], [7.651, 6.524, 9.81], [6.85, 6.189, 6.535], [1.711, 8.64, 9.344], [0.929, 5.877, 7.759], [10.278, 2.436, 5.732], [2.336, 0.449, 11.414], [7.044, 1.832, 7.088], [6.934, 9.022, 20.163], [3.056, 3.478, 22.364], [5.393, 9.122, 18.819], [1.807, 6.97, 23.951], [5.91, 5.224, 24.375], [4.54, 3.019, 18.596], [2.889, 10.787, 20.309], [0.66, 5.22, 24.377], [1.807, 3.472, 23.951], [1.816, 2.104, 20.16], [8.305, 3.471, 22.365], [6.424, 9.153, 17.255], [6.005, 3.56, 14.889], [9.719, 8.72, 22.847], [7.057, 3.472, 23.951], [1.578, 7.541, 20.072], [3.389, 3.495, 20.248], [0.663, 8.72, 24.371], [4.469, 8.724, 22.846], [5.584, 10.474, 22.561], [4.364, 5.197, 20.801], [7.782, 3.07, 20.365], [3.476, 8.325, 18.029], [0.662, 1.722, 24.374], [8.304, 6.975, 22.364], [9.508, 1.844, 20.743], [8.255, 6.92, 18.801], [3.351, 6.847, 20.043], [3.103, 5.225, 24.323], [7.087, 6.88, 20.366], [0.333, 6.968, 22.561], [4.241, 1.701, 20.849], [7.023, 4.884, 19.788], [9.744, 5.205, 20.714], [8.443, 10.432, 20.224], [9.516, 8.64, 20.719], [0.335, 3.472, 22.561], [3.054, 10.471, 22.363], [10.505, 8.309, 18.021], [9.72, 5.22, 22.848], [1.875, 4.791, 20.036], [1.359, 10.11, 19.205], [4.98, 5.107, 15.282], [8.644, 4.479, 13.761], [8.354, 1.726, 24.322], [1.806, 10.47, 23.948], [1.348, 5.001, 16.802], [0.896, 10.284, 16.807], [3.969, 8.927, 20.619], [9.72, 1.723, 22.847], [5.912, 1.722, 24.376], [7.056, 6.973, 23.95], [0.364, 3.521, 19.55], [3.104, 8.722, 24.321], [10.309, 6.971, 19.654], [3.104, 1.724, 24.316], [5.394, 7.146, 19.402], [8.351, 5.223, 24.319], [4.469, 5.223, 22.848], [8.875, 3.378, 18.759], [8.355, 8.723, 24.323], [8.304, 10.474, 22.366], [8.088, 5.078, 17.843], [5.583, 3.473, 22.562], [3.054, 6.973, 22.364], [5.912, 8.725, 24.374], [1.242, 3.332, 17.797], [0.331, 10.471, 22.561], [7.018, 1.328, 20.001], [4.472, 1.722, 22.845], [7.058, 10.472, 23.952], [5.583, 6.974, 22.56], [4.696, 1.741, 17.771], [3.52, 1.743, 16.77], [4.42, 7.092, 16.058], [6.95, 2.29, 12.699], [4.313, 0.463, 18.648], [10.368, 3.464, 12.364], [6.936, 7.605, 15.737], [9.309, 1.348, 13.587], [0.313, 9.778, 18.145], [9.144, 4.75, 15.176], [8.812, 6.125, 15.809], [6.411, 5.552, 16.864], [6.163, 6.256, 14.164], [3.258, 7.169, 17.042], [6.429, 4.578, 12.562], [8.554, 3.728, 16.17], [0.19, 4.599, 15.159], [6.028, 1.593, 17.122], [1.937, 7.033, 16.296], [3.176, 5.902, 18.0], [9.513, 10.544, 18.465], [10.362, 5.508, 18.105], [7.128, 1.671, 14.944], [3.01, 4.076, 15.677]]}, "notes_on_the_results": {"known_limit": "Where our DFT code holds a lanthanide's 4f shell in the core, it uses pslibrary's PAW files with an added f projector. That projector was set by agreement with VASP, so a repeat in VASP isn't wholly independent. "}, "run_times": ["melt and quench of 2 cells with the learned potential PET-MAD, 64 runs (168 atoms): 2,090 to 5,038 s each on 4 vCPUs (AMD EPYC, Intel Xeon).", "r²SCAN relaxation in our DFT code, 128 runs (168 atoms): 156 to 801 s each on 16 vCPUs (AMD EPYC, Intel Xeon).", "HSE06 single point in our DFT code, 4 runs (168 atoms): 459 to 855 s each on 16 vCPUs (AMD EPYC, Intel Xeon)."]}